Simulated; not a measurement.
{"formula": "ScTi2VO6", "space_group": "P1", "property": "phonon spectrum", "method": {"name": "harmonic phonons by finite displacements in r²SCAN+U", "program": "The DFT code for the forces and phonopy 4.13 for the dynamical matrices, with our own scripts for the force constants, their interpolation and the sums", "known_error": "In our tests of r²SCAN on magnetic insulators, mostly with a U, the highest optical frequency at Γ, without any longitudinal shift, was typically 1% from the measured one and at worst 35% (17 crystals), and the entropy, which lacks the spins' part, up to 22% too low (4). Those tests had phonopy's usual interpolation, and not this one, which hasn't been tested against measurement. It's least sure for the softest sound waves, which it can make too stiff or too soft, and so for the displacements, above all in layers, chains or molecules."}, "notes": ["The force constants are from frozen waves at 8 distinct wavevectors, on a superlattice that is at least 10 Å across.", "The LO–TO splitting is from Born charges and ε∞ found by perturbation theory with PBEsol+U, on the crystal as relaxed in PBEsol+U, with a U of 4 eV on Ti and 2.4 eV on V, so the longitudinal modes and the highest frequency are less sure than the rest.", "The optical frequencies at Γ are without the shift of the longitudinal modes.", "The sums over the modes are given whether or not the crystal survives to each temperature, and leave out anharmonicity, thermal expansion and the spins' part.", "An instability between the calculated wavevectors could be missed, as could a weak one to a uniform strain.", "The Debye temperature is that of a Debye spectrum with the same mean frequency, and can lie far from the usual one, which rests on the sound waves.", "Wavevectors q are in the reciprocal axes of the conventional cell.", "The remaining notes are on the crystal's structure and ground state.", "In our tests on oxides, the gap in r²SCAN with a U missed measured ones by 0.5 eV on average, and was about as often too wide as too narrow.", "r²SCAN+U can choose the wrong magnetic order, or give one to a crystal that really has none.", "With a U, an order of the d orbitals can distort a crystal far more than it really does."], "caution": "Some of these results are doubtful; see the notes after them.", "structure": {"cell": {"a": 5.166, "b": 5.179, "c": 5.53, "alpha": 90.71, "beta": 117.22, "gamma": 119.69}, "sites": [["Sc", "1a", 0, 0, 0], ["Ti", "1a", 0.5776, 0.2913, 0.8607], ["Ti", "1a", 0.5817, 0.7907, 0.3739], ["V", "1a", 0.9848, 0.4976, 0.4704], ["O", "1a", 0.0794, 0.6809, 0.1611], ["O", "1a", 0.1118, 0.9306, 0.6773], ["O", "1a", 0.4867, 0.413, 0.1723], ["O", "1a", 0.4943, 0.5755, 0.6814], ["O", "1a", 0.7537, 0.1814, 0.6718], ["O", "1a", 0.7617, 0.0898, 0.164]], "relaxed_in": "r²SCAN+U (U = 1.4 eV on Ti and 1 eV on V)", "starting_structure": "a calculated one from the Alexandria database"}, "values": {"has_imaginary_modes": false, "highest_frequency_cm-1": 691, "optical_frequencies_at_gamma_cm-1": [212, 241, 243, 256, 264, 268, 281, 288, 310, 324, 340, 349, 364, 371, 383, 413, 420, 440, 452, 463, 483, 531, 544, 559, 560, 587, 653], "highest_longitudinal_frequency_at_gamma_cm-1": 691, "frequencies_at_zone_boundary_cm-1": {"q = (0, 1/2, 0)": [131, 149, 151, 165, 187, 208, 257, 272, 289, 300, 304, 314, 318, 324, 341, 366, 378, 389, 416, 432, 436, 451, 465, 511, 523, 533, 588, 608, 650, 685], "q = (1/2, 0, 0)": [132, 151, 172, 178, 191, 216, 228, 230, 257, 276, 288, 307, 331, 340, 352, 370, 381, 396, 425, 431, 456, 470, 481, 490, 508, 544, 570, 596, 645, 665], "q = (0, 1/2, 1/2)": [134, 145, 168, 185, 198, 216, 227, 234, 258, 282, 282, 311, 332, 338, 362, 367, 379, 396, 418, 437, 447, 463, 471, 500, 522, 536, 582, 591, 647, 655], "q = (1/2, 0, 1/2)": [135, 143, 145, 165, 191, 207, 266, 276, 284, 295, 301, 306, 317, 328, 339, 362, 385, 399, 419, 428, 454, 459, 466, 497, 527, 538, 576, 615, 636, 672], "q = (1/2, 1/2, 1/2)": [137, 148, 169, 184, 199, 207, 226, 230, 252, 277, 283, 317, 329, 336, 356, 370, 385, 398, 426, 434, 456, 462, 483, 491, 519, 527, 578, 606, 629, 676], "q = (1/2, 1/2, 0)": [138, 148, 155, 156, 202, 206, 261, 276, 286, 298, 303, 308, 313, 326, 351, 354, 387, 391, 416, 433, 443, 458, 467, 488, 522, 551, 587, 610, 640, 676], "q = (0, 0, 1/2)": [149, 153, 156, 159, 194, 210, 257, 263, 265, 278, 315, 323, 340, 344, 350, 358, 362, 382, 409, 414, 459, 465, 490, 533, 538, 551, 559, 563, 628, 684]}, "dispersion_cm-1": {"(ζ, 0, 0)": {"ζ = 0": [0, 0, 0, 212, 241, 244, 258, 265, 268, 283, 289, 314, 325, 349, 358, 367, 376, 387, 418, 425, 447, 463, 480, 512, 536, 558, 560, 585, 650, 680], "ζ = 1/4*": [88, 90, 168, 189, 203, 225, 236, 255, 273, 281, 293, 311, 324, 341, 361, 371, 376, 395, 419, 432, 446, 466, 478, 496, 527, 549, 564, 594, 653, 673], "ζ = 1/2": [132, 151, 172, 178, 191, 216, 228, 230, 257, 276, 288, 307, 331, 340, 352, 370, 381, 396, 425, 431, 456, 470, 481, 490, 508, 544, 570, 596, 645, 665]}, "(0, ζ, 0)": {"ζ = 0": [0, 0, 0, 213, 242, 250, 256, 264, 271, 282, 292, 310, 333, 349, 358, 371, 378, 386, 417, 430, 445, 456, 480, 503, 544, 555, 560, 587, 653, 690], "ζ = 1/4*": [75, 85, 158, 184, 213, 223, 237, 266, 279, 287, 298, 317, 330, 342, 355, 369, 381, 389, 415, 427, 438, 459, 469, 506, 529, 546, 573, 602, 652, 686], "ζ = 1/2": [131, 149, 151, 165, 187, 208, 257, 272, 289, 300, 304, 314, 318, 324, 341, 366, 378, 389, 416, 432, 436, 451, 465, 511, 523, 533, 588, 608, 650, 685]}, "(0, 0, ζ)": {"ζ = 0": [0, 0, 0, 216, 243, 243, 257, 266, 268, 281, 288, 323, 333, 347, 356, 367, 371, 388, 413, 420, 452, 462, 469, 528, 541, 557, 559, 565, 642, 679], "ζ = 1/4*": [79, 80, 133, 206, 212, 217, 245, 261, 276, 300, 306, 324, 333, 339, 353, 362, 366, 389, 406, 420, 453, 465, 480, 531, 539, 554, 558, 564, 635, 682], "ζ = 1/2": [149, 153, 156, 159, 194, 210, 257, 263, 265, 278, 315, 323, 340, 344, 350, 358, 362, 382, 409, 414, 459, 465, 490, 533, 538, 551, 559, 563, 628, 684]}}, "density_of_states": {"bin_width_cm-1": 40, "percent_of_modes": [0, 1, 2, 5, 8, 7, 7, 11, 10, 10, 7, 9, 5, 6, 5, 3, 5, 0]}, "mean_frequency_cm-1": 370, "mean_frequency_by_element_cm-1": {"Sc": 285, "Ti": 294, "V": 253, "O": 429}, "debye_temperature_of_the_mean_frequency_K": 710, "widest_gap_cm-1": 13, "branch_groups": [{"branches": 28, "range_cm-1": [0, 615], "kinetic_energy_percent": {"O": 58, "Ti": 21, "V": 11, "Sc": 11}}, {"branches": 2, "range_cm-1": [628, 691], "kinetic_energy_percent": {"O": 87}}], "zero_point_energy_meV_per_atom": 68.8, "vibrational_free_energy_meV_per_atom": {"50 K": 69, "100 K": 68, "200 K": 62, "298 K": 49, "600 K": -28, "1000 K": -185}, "vibrational_entropy_J_per_K_mol_atoms": {"50 K": 0.4, "100 K": 2.6, "200 K": 9.6, "298 K": 16.3, "600 K": 31.3, "1000 K": 43.4}, "isochoric_heat_capacity_J_per_K_mol_atoms": {"50 K": 1.3, "100 K": 5.9, "200 K": 14.5, "298 K": 18.9, "600 K": 23.2, "1000 K": 24.3}, "isochoric_specific_heat_at_298_K_J_per_g_K": 0.659, "mean_on_site_force_constant_N_per_m": {"Sc": 261, "Ti": 291, "V": 219, "O": 191}, "rms_displacement_along_one_axis_at_298_K_Å": {"Sc": 0.066, "Ti": 0.062, "V": 0.063, "O": 0.073}, "rms_displacement_along_one_axis_at_0_K_Å": {"Sc": 0.041, "Ti": 0.039, "V": 0.039, "O": 0.054}, "rms_displacement_by_axis_at_298_K_Å": {"Sc": {"a": 0.066, "b": 0.064, "c": 0.068}, "Ti": {"a": 0.063, "b": 0.062, "c": 0.062}, "V": {"a": 0.064, "b": 0.063, "c": 0.063}, "O": {"a": 0.072, "b": 0.071, "c": 0.074}}}, "ground_state": {"method": "r²SCAN+U", "program": "dft", "energy_above_hull_meV_per_atom": 26, "magnetic_order": "antiferromagnetic"}, "notes_on_the_results": {"notes": ["For the interpolation, each force constant, apart from the dipoles' part, which is summed by Ewald's method, is shared among its pair's periodic images, with weights that fall as the seventh power of their distance, and the shares are then adjusted to meet Born and Huang's conditions of rotational invariance and zero stress. That leaves the modes at the superlattice's own wavevectors as they were calculated.", "The zone's boundary is listed only where a wave doubles the cell. The softest mode there has 39% of its kinetic energy on Ti, 35% on Sc and 22% on O, and moves the atoms mostly along a. Sc moves furthest.", "The forces are those of its calculated antiferromagnetic order at 0 K.", "Its d or f orbitals are ordered, and how its modes split depends on which of their states the search found.", "The dispersion's lines are in the reciprocal axes of the conventional cell, and run from Γ up to the wave that doubles the primitive cell. A point with * is interpolated, which is least sure for the lowest branches, and can make a real mode imaginary, or an imaginary one real. At ζ = 0 the longitudinal modes have their shift for that direction.", "The remaining notes are on the crystal's structure and ground state.", "The crystal's relaxation began in space group R3 with 10 atoms in the primitive cell, and didn't keep that symmetry."]}, "run_times": {"this_property": ["r²SCAN+U single point, 280 runs (spin-polarised): from 60 s (20 atoms, 256 k-points) to 4.5 min (40 atoms, 128 k-points) on 16 vCPUs, summing to 12 h.", "PBEsol+U single point, 4 runs (20 atoms, spin-polarised): from 11 s (24 k-points, light settings) to 49 s (48 k-points) on 4 vCPUs (AMD EPYC), summing to 1.7 min.", "PBEsol+U single point (20 atoms, 192 k-points, spin-polarised): 37 s on 16 vCPUs (AMD EPYC).", "PBEsol+U search for the lowest filling of the orbitals, 2 runs (20 atoms, 12 k-points, spin-polarised, light settings): 13 to 52 s each on 4 vCPUs (AMD EPYC).", "PBEsol+U relaxation (20 atoms, 48 k-points, spin-polarised, 7 steps): 24 s on 16 vCPUs (AMD EPYC).", "PBEsol+U single point with band energies, 3 runs (20 atoms, 192 k-points, spin-polarised): from 26 s (bands at 30 k-points) to 42 s (bands at 132 k-points) on 16 vCPUs (AMD EPYC), summing to 1.8 min.", "PBEsol+U DFPT permittivity and Born charges with their ground state (20 atoms, 96 k-points, 192-point k-mesh for the field's response in a reduced basis, spin-polarised): 7.3 min on 16 vCPUs (AMD EPYC).", "phonopy, phonon spectrum and thermal properties from given force constants (10 atoms): 5 s on 4 vCPUs (AMD EPYC).", "phonopy, phonon spectrum and thermal properties from given force constants (10 atoms): 47 s on 1 vCPU (Intel Xeon).", "phonopy, phonon density of states from given force constants (10 atoms): 20 s on 1 vCPU (Intel Xeon).", "phonopy, phonon dispersion from given force constants (10 atoms): 1 s on 1 vCPU (Intel Xeon).", "Together these used 200 vCPU-hours."]}}